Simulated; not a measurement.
{"formula": "Sr4AlSn3", "space_group": "Pmm2", "property": "relaxed structure and formation energy", "method": {"name": "r²SCAN", "program": "dft", "known_error": "On alloys and other crystals with few anions or none in our tests, it missed measured formation enthalpies by 0.05 eV per atom and volumes by 1.5% on average. Its competing phases and elements may have used any of our builds. Put on one zero, their energies agreed within 0.13 meV per atom in nine of ten, but about one magnetic run in fifty ended in another state."}, "notes": ["A learned potential took the relaxation's first steps, and DFT finished it. No distortion of lower symmetry was looked for, except any that an order of spins or orbitals brings, so the crystal may be unstable against one.", "The values with spin–orbit coupling rest on a further run, with no atom moved. All the others leave it out.", "The hull is built from a list of measured and predicted phases of these elements, in the same method. Most of those were relaxed by a learned potential and then loosely by DFT, which in a few left the potential's cell as it was.", "The states at the Fermi level are averaged over about 0.1 eV.", "A label such as Sr1 counts that element's sites, in the structure's order.", "The formation energy is relative to fcc Sr (ferromagnetic in r²SCAN, unlike the real metal; the moments lower that metal by about 8 meV per Sr atom), fcc Al and grey Sn.", "Our list of phases has no other structure of this formula, so none was compared.", "r²SCAN puts grey tin, the reference for Sn, about 0.1 eV per atom too far below white tin, the metal (against the real difference in Mehl et al., arXiv:2010.07168). So a metal's formation energy can be about 0.1 eV too high for each Sn atom, as our fit to measured intermetallics also finds, with a wide scatter. That changes its energy above the hull only where elemental Sn is a competing phase."], "structure": {"cell": {"a": 4.545, "b": 5.03, "c": 12.088}, "sites": [["Sr", "1a", 0, 0, 0], ["Sr", "1b", 0, 0.5, 0.4963], ["Sr", "1c", 0.5, 0, 0.7232], ["Sr", "1d", 0.5, 0.5, 0.2253], ["Al", "1a", 0, 0, 0.2922], ["Sn", "1b", 0, 0.5, 0.7838], ["Sn", "1c", 0.5, 0, 0.4322], ["Sn", "1d", 0.5, 0.5, 0.9377]], "relaxed_in": "r²SCAN", "before_relaxation": {"source": "a guess, made by putting other elements into a known structure and scaling its cell", "space_group": "Pmm2", "cell": {"a": 4.6, "b": 4.989, "c": 12.122}, "sites": [["Sr", "1a", 0, 0, 0], ["Sr", "1b", 0, 0.5, 0.4958], ["Sr", "1c", 0.5, 0, 0.7228], ["Sr", "1d", 0.5, 0.5, 0.2255], ["Al", "1a", 0, 0, 0.2868], ["Sn", "1b", 0, 0.5, 0.7831], ["Sn", "1c", 0.5, 0, 0.4321], ["Sn", "1d", 0.5, 0.5, 0.9385]]}}, "values": {"formation_energy_eV_per_atom": -0.682, "energy_above_hull_meV_per_atom": 28, "cohesive_energy_eV_per_atom": 3.25, "band_gap_eV": 0.0, "states_at_fermi_level_per_eV_per_atom": 0.27, "unenhanced_sommerfeld_coefficient_mJ_per_K2_per_mol_of_atoms": 0.65, "density_g_per_cm3": 4.41, "volume_Å3_per_atom": 34.55, "magnetic_order": "none", "formation_energy_with_spin_orbit_eV_per_atom": -0.683, "band_gap_with_spin_orbit_eV": 0.0, "states_at_fermi_level_with_spin_orbit_per_eV_per_atom": 0.27, "dimensions_of_bonding": 3, "is_polar": true, "nearest_neighbours_Å": {"Al–Sn": 2.83, "Sn–Sn": 2.94, "Sr–Sn": 3.47}, "neighbours": {"Sr1": "6 Sn (4 at 3.47 and 2 at 3.63 Å), 1 Al at 3.53 Å and 6 Sr (2 at 4.05 and 4 at 4.35 Å)", "Sr2": "5 Sn at 3.48 Å, 2 Al at 3.52 Å and 6 Sr (2 at 3.99 and 4 at 4.36 Å)", "Sr3": "7 Sn (4 at 3.47, 1 at 3.52 and 2 at 3.61 Å) and 6 Sr (2 at 4.05 and 4 at 4.36 Å)", "Sr4": "3 Sn (1 at 3.48 and 2 at 3.55 Å), 4 Al at 3.48 Å and 6 Sr (2 at 3.99 and 4 at 4.35 Å)", "Al": "2 Sn at 2.83 Å (107° apart) and 7 Sr (4 at 3.48, 2 at 3.52 and 1 at 3.53 Å)", "Sn1 and Sn3": "2 Sn at 2.94 Å (101° apart) and 7 Sr at 3.47 to 3.63 Å", "Sn2": "2 Al at 2.83 Å (107° apart) and 7 Sr (4 at 3.48, 1 at 3.52 and 2 at 3.55 Å)"}, "lowest_mixture_of_other_formulas": [{"formula": "Sr3Al2Sn2", "space_group": "Immm", "share_of_atoms": 0.438, "formation_energy_eV_per_atom": -0.617, "structure_is_from": "the Materials Project"}, {"formula": "SrSn", "space_group": "Cmcm", "share_of_atoms": 0.375, "formation_energy_eV_per_atom": -0.795, "structure_is_from": "the Materials Project"}, {"formula": "Sr2Sn", "space_group": "Pnma", "share_of_atoms": 0.188, "formation_energy_eV_per_atom": -0.753, "structure_is_from": "the Materials Project"}], "energy_above_that_mixture_meV_per_atom": 28}, "notes_on_the_results": {"notes": ["No moments survive from a start with parallel spins."]}, "run_times": {"relaxation_and_ground_state": ["The learned potential PET-MAD, first guess at the structure, which DFT may not use (8 atoms): 11 s on 4 vCPUs (AMD EPYC).", "r²SCAN single point, 4 runs (8 atoms): from 11 s (120 k-points, light settings) to 23 s (336 k-points) on 4 vCPUs (AMD EPYC), summing to 74 s.", "r²SCAN relaxation (8 atoms, 128 k-points, 5 steps): 14 s on 16 vCPUs (AMD EPYC).", "r²SCAN single point with band energies (8 atoms, 168 k-points, bands at 158 k-points): 15 s on 16 vCPUs (AMD EPYC).", "r²SCAN single point with density of states (8 atoms, 72 k-points, 576-point k-mesh for the density of states): 28 s on 4 vCPUs (AMD EPYC).", "r²SCAN+SOC single point with density of states (8 atoms, 72 k-points, 576-point k-mesh for the density of states): 45 s on 16 vCPUs (AMD EPYC).", "Together these used 27 vCPU-minutes."]}}